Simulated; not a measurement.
{"formula": "Cu4Si", "space_group": "Imma", "property": "plasma frequency and Fermi velocity", "method": {"name": "r²SCAN", "program": "The DFT code and BoltzTraP2 26.3.1", "known_error": "In our tests on 28 metals, its plasma frequencies missed the measured ones by 13% in the median and were mostly too high, most of all in the magnets Fe and FeSn, at 1.7 and 2.6 times the measured."}, "notes": ["BoltzTraP2 interpolated the bands from 766 irreducible k-points. The sums over the Fermi surface are at 300 K, without spin–orbit coupling. The plasma frequency is Drude's, unscreened. All electrons are taken to have one mean free path λ, which isn't calculated. Correlations that make electrons heavier are left out."], "structure": {"cell": {"a": 3.858, "b": 4.93, "c": 12.309}, "sites": [["Cu", "4a", 0, 0, 0], ["Cu", "4e", 0, 0.25, 0.3974], ["Cu", "8h", 0, 0, 0.8051], ["Si", "4e", 0, 0.25, 0.6092]], "relaxed_in": "r²SCAN", "starting_structure": "a calculated one from the Alexandria database"}, "values": {"plasma_frequency_eV": 6.61, "rms_fermi_velocity_1e5_m_per_s": 8.5, "resistivity_times_mean_free_path_1e-16_ohm_m2": 10.2, "lowest_plasma_frequency_eV": 6.08, "highest_plasma_frequency_eV": 7.06, "resistivity_times_mean_free_path_along_best_axis_1e-16_ohm_m2": 8.96, "resistivity_times_mean_free_path_along_worst_axis_1e-16_ohm_m2": 11.8}, "ground_state": {"method": "r²SCAN", "program": "dft", "energy_above_hull_meV_per_atom": 88, "magnetic_order": "none"}, "notes_on_the_results": {"notes": ["The plasma frequency is 7.06 eV along a, 6.66 along b and 6.08 along c, with a root mean square of 6.61. On their own k-mesh, these sums have 0.27 states per eV and atom at the Fermi level.", "The resistivity times λ is 8.96 × 10⁻¹⁶ Ω m² along a, 10.1 along b and 11.8 along c, with a harmonic mean of 10.2.", "The remaining notes are on the crystal's structure and ground state.", "The crystal lies 88 meV per atom above another structure of this formula, one from our own calculations in space group P2_13."]}, "run_times": {"this_property": ["r²SCAN single point with band energies (10 atoms, 384 k-points, bands at 112 k-points): 33 s on 4 vCPUs (Intel Xeon).", "r²SCAN single point with band energies, 4 runs (10 atoms, 384 k-points): from 8 s (bands at 320 k-points) to 35 s (bands at 766 k-points) on 16 vCPUs, summing to 74 s.", "BoltzTraP2, band interpolation and Boltzmann transport, 3 runs (10 atoms, 5 bands): from 10 s (766 irreducible k-points) to 12 s (112 irreducible k-points) on 4 vCPUs (AMD EPYC), summing to 33 s.", "Together these used 24 vCPU-minutes."]}}